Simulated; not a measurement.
{"formula": "Ba2InGe", "space_group": "Amm2", "property": "orbital make-up of the electronic states", "method": {"name": "r²SCAN, with Löwdin's projections of the states", "program": "our DFT code", "known_error": "In our tests on 61 crystals, our DFT code and VASP agreed within 0.05 eV on a centre and 1 point on a share nine times in ten, but another choice of orbitals often changes a share by 10 to 60% of itself, and typically moves a centre by 0.1 eV, or by 0.3 for an early metal's d and 0.7 for a metal's p."}, "notes": ["Our DFT code projects the states on free atoms' orbitals, made orthogonal by Löwdin's method, and our own script averages over energy, so counts and shares are approximate.", "A shell's centre is the mean energy of the middle 80% of its filled states, over all its element's atoms, and its marks are the means around their 10% and 90% points. Its count includes its share of the bonds, so a formally empty shell has one too.", "Energies are from the Fermi level, and states are counted down to −17 eV. A shell may have gaps between its marks, so its centre is a mean and needn't be a level. Weight in a distant band can pull a mark far out, and the centre too.", "Densities of states are of both spins, and are converged to about 5%, except beside narrow peaks and in dips. Those at the Fermi level are averaged over about 0.1 eV, so beside a steep edge they take in its tail.", "The rest of the states lies in shells that aren't named, such as most elements' outer s, or in no orbital, as between the atoms. Most metals' empty p shells aren't projected on, so their neighbours' counts and shares take in part of that weight.", "The empty d shell of Ba is projected on for the shares, and not for the counts.", "The d shell of Ba is wide enough to take in part of the neighbours' states, so its weight at the Fermi level can be too high.", "These states are calculated without spin–orbit coupling, which would split Ba 5p and In 5p."], "caution": "The crystal's structure or ground state is in some doubt; see the notes after the results.", "values": {"filled_shells": {"Ba 5p": {"electrons_per_atom": 6.0, "centre_eV": -14.09, "lower_mark_eV": -14.4, "upper_mark_eV": -13.9}, "In 5s": {"electrons_per_atom": 1.5, "centre_eV": -5.12, "lower_mark_eV": -8.1, "upper_mark_eV": -2.9}, "In 5p": {"electrons_per_atom": 2.7, "centre_eV": -1.68, "lower_mark_eV": -8.0, "upper_mark_eV": -0.4}, "Ge 4s": {"electrons_per_atom": 1.6, "centre_eV": -7.69, "lower_mark_eV": -8.4, "upper_mark_eV": -4.5}, "Ge 4p": {"electrons_per_atom": 3.7, "centre_eV": -1.43, "lower_mark_eV": -4.3, "upper_mark_eV": -0.6}}, "states_at_the_fermi_level_per_eV_per_atom": 0.45, "mean_states_per_eV_per_atom_in_ranges_from_the_fermi_level": {"−1.5 to 0 eV": 0.81, "−0.3 to 0 eV": 0.34, "0 to 0.3 eV": 0.56, "0 to 1.5 eV": 0.69}, "shares_at_the_fermi_level_percent": {"Ba 5d": 49, "In 5p": 34, "Ge 4p": 10, "In 5s": 1, "the rest": 6}, "states_at_the_fermi_level_per_eV_per_atom_of_its_element": {"Ba 5d": 0.44, "In 5s": 0.014, "In 5p": 0.62, "Ge 4s": 0.003, "Ge 4p": 0.17}}, "structure": {"cell": {"a": 4.577, "b": 5.127, "c": 12.727}, "sites": [["Ba", "2a", 0, 0, 0], ["Ba", "2b", 0.5, 0, 0.2778], ["In", "2a", 0, 0, 0.6997], ["Ge", "2b", 0.5, 0, 0.5682]], "relaxed_in": "r²SCAN", "starting_structure": "a guess, made by putting other elements into a known structure and scaling its cell"}, "ground_state": {"method": "r²SCAN", "program": "our DFT code", "energy_above_hull_meV_per_atom": 28, "magnetic_order": "ferromagnetic", "kind_of_order_is_decided_in_this_method": false}, "notes_on_the_results": {"notes": ["Within 1.5 eV of the Fermi level the density of states, per eV and atom and averaged over about 0.1 eV, is highest (1.34) at −0.65 eV. It stays above half of that from −1.88 to −0.43 eV, which reaches beyond those 1.5 eV. Within 1.5 eV of the Fermi level it is lowest (0.33) at −0.20 eV.", "The remaining notes are on the crystal's structure and ground state.", "Another structure of this formula, one from Alexandria in space group P2_1/m, lies 6 meV per atom below the crystal.", "The magnetic order is undecided, since no order with opposed spins was tried. DFT often gives a metal weak moments that the real one lacks, so this one's may not be real."]}, "run_times": {"this_property": ["Our DFT code, r²SCAN single point with density of states, 2 runs (4 atoms, 8×8×8 k-mesh, 14×14×14 k-mesh for the density of states, spin-polarised): 45 to 54 s each on 16 vCPUs (AMD EPYC).", "Of these, the runs added for the analysis of the shells (methods run: r²SCAN) used 12 vCPU-minutes.", "Of these, the runs added for the analysis of the Fermi level (methods run: r²SCAN) used 14 vCPU-minutes.", "A calculation may also rest on runs that weren't added for it."]}}